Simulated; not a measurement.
{"formula": "Tb2CuGe4O12", "space_group": "P-1", "property": "dielectric response", "method": {"name": "r²SCAN finite displacements for the vibrations and the Born charges, by forces and Berry phases, and HSE06 perturbation theory for the electronic permittivity, at 0 K, in its magnetic order", "program": "our DFT code", "known_error": "In our tests of this method on magnetic insulators in which HSE06 gave a value, most of them with a U, the electronic permittivity was typically 5% from the measured one (12 crystals, whose mean errors reached 10%), and the static one typically 7% (15, many measured at room temperature, whose mean errors reached 21%), but no tested crystal had 4f in the core."}, "notes": ["Perturbation theory here doesn't take r²SCAN with spin, so the electronic permittivity is HSE06's, on the same structure.", "The indices and the reflectance, at normal incidence, hold well below the gap and above the vibrations, and the polarisability is by Clausius and Mossotti's relation. A single permittivity is a mean over directions, and the single index and the reflectance follow from the mean electronic permittivity. The principal indices are listed lowest first, and the birefringence is their spread.", "Tensors have x along a and y in the plane of a and b, and a Born tensor is that of the atom at its site's listed position, with a row for each direction of the field. An element's sites are numbered in the structure's order.", "The listed frequencies are harmonic, at Γ and transverse, with each degenerate set given once. Stability away from Γ wasn't calculated.", "The remaining notes are on the crystal's structure and ground state.", "Tb is calculated as trivalent, with its 4f electrons held in the core, so their moment and levels are left out. Its PAW file is pslibrary's, regenerated with an added f projector that was set by agreement with VASP.", "Tb's filled 4f level can really lie above the anions' bands, and narrow the gap greatly.", "r²SCAN can choose the wrong magnetic order, or give one to a crystal that really has none."], "caution": "The crystal's structure or ground state is in some doubt; see the notes after the results.", "structure": {"cell": {"a": 4.919, "b": 7.232, "c": 7.943, "alpha": 66.4, "beta": 87.1, "gamma": 77.28}, "sites": [["Tb", "2i", 0.0481, 0.7685, 0.4533], ["Cu", "1a", 0, 0, 0], ["Ge", "2i", 0.4208, 0.3829, 0.7961], ["Ge", "2i", 0.4608, 0.1677, 0.2218], ["O", "2i", 0.2192, 0.4214, 0.608], ["O", "2i", 0.2293, 0.0653, 0.3875], ["O", "2i", 0.2474, 1.0058, 0.7985], ["O", "2i", 0.2522, 0.7736, 0.1905], ["O", "2i", 0.2659, 0.3053, 0.0103], ["O", "2i", 0.4157, 0.6546, 0.7148]], "relaxed_in": "r²SCAN", "starting_structure": "a measured one from the Crystallography Open Database"}, "values": {"static_permittivity": 8.21, "electronic_permittivity": 3.23, "ionic_permittivity": 4.98, "refractive_index": 1.8, "principal_refractive_indices": [1.755, 1.81, 1.827], "birefringence": 0.071, "reflectance_below_the_gap": 0.081, "electronic_polarisability_Å3_per_formula_unit": 25.7, "static_permittivity_tensor": [[8.44, 0.77, 0.31], [0.77, 8.76, 0.2], [0.31, 0.2, 7.42]], "electronic_permittivity_tensor": [[3.14, -0.1, 0.01], [-0.1, 3.23, -0.03], [0.01, -0.03, 3.32]], "born_charges_e": [{"site": "Tb", "mean": 3.89, "tensor": [[3.62, 0.05, 0.05], [0.09, 4.06, 0.02], [0.18, 0.05, 3.99]]}, {"site": "Cu", "mean": 1.92, "tensor": [[2.04, -0.5, -0.06], [-0.62, 1.54, -0.07], [-0.11, -0.15, 2.19]]}, {"site": "Ge1", "mean": 3.42, "tensor": [[3.08, -0.1, 0.3], [-0.21, 3.7, -0.47], [-0.01, -0.14, 3.47]]}, {"site": "Ge2", "mean": 3.48, "tensor": [[3.35, -0.11, -0.3], [0.13, 3.51, 0.32], [-0.04, 0.09, 3.58]]}, {"site": "O1", "mean": -2.06, "tensor": [[-2.01, -0.34, -0.73], [-0.37, -2.2, 0.17], [-0.61, 0.28, -1.96]]}, {"site": "O2", "mean": -2.12, "tensor": [[-2.2, -0.08, 0.86], [-0.13, -2.09, -0.15], [0.79, -0.29, -2.08]]}, {"site": "O3", "mean": -1.88, "tensor": [[-1.92, 0.62, 0.1], [0.74, -1.84, -0.06], [0.08, -0.11, -1.86]]}, {"site": "O4", "mean": -1.89, "tensor": [[-2.0, 0.77, 0.01], [0.8, -1.75, 0.02], [-0.02, 0.06, -1.92]]}, {"site": "O5", "mean": -1.79, "tensor": [[-1.37, -0.03, -0.02], [-0.05, -1.26, 0.07], [-0.03, 0.08, -2.75]]}, {"site": "O6", "mean": -2.01, "tensor": [[-1.56, -0.54, -0.24], [-0.68, -2.91, 0.11], [-0.28, 0.06, -1.56]]}], "infrared_active_frequencies_cm-1": [86, 129, 135, 147, 183, 198, 212, 225, 231, 247, 259, 272, 283, 313, 325, 389, 414, 448, 489, 546, 557, 734, 758, 769, 803, 857, 876], "permittivity_that_each_adds": [0.02, 0.24, 0.09, 0.21, 0.59, 0.14, 0.1, 0.38, 0.38, 0.18, 0.3, 0.06, 0.14, 0.08, 0.06, 0.15, 0.46, 0.51, 0.07, 0.1, 0.02, 0.2, 0.24, 0.2, 0.0, 0.04, 0.03], "other_optical_frequencies_cm-1": [75, 105, 111, 124, 130, 152, 164, 196, 220, 234, 265, 270, 297, 307, 356, 395, 406, 428, 481, 542, 563, 745, 770, 791, 830, 845, 882], "highest_polar_longitudinal_frequency_cm-1": 902}, "ground_state": {"method": "r²SCAN", "program": "our DFT code", "energy_above_hull_meV_per_atom": 21, "magnetic_order_without_4f_moments": "antiferromagnetic", "kind_of_order_is_decided_in_this_method": false}, "notes_on_the_results": {"notes": ["Of the 4.98 that the ions add to the mean permittivity, 0.59 comes from the vibration at 183 cm⁻¹ (kinetic energy 53% O, 22% Cu, 13% Tb and 12% Ge), 0.51 from that at 448 cm⁻¹ (77% O and 15% Ge) and 0.46 from that at 414 cm⁻¹ (81% O and 15% Ge). The lowest vibration that adds 0.1 or more is at 129 cm⁻¹ (41% Tb, 29% O and 27% Ge), and adds 0.24. The polar vibrations' mean frequency, weighted by what each adds and taken over inverse squares, is 239 cm⁻¹.", "The lowest optical vibration's kinetic energy is 45% Tb, 33% Ge and 22% O, and the highest one's 97% O.", "The structure's symmetry forbids piezoelectricity.", "A comparison in PBEsol, with a U of 7 eV on Cu, on the crystal relaxed again, gave no result. One of its runs stopped before its end. That relaxation, and any run in PBEsol with phonons or Berry phases, count in this record's times, but not in its values.", "The remaining notes are on the crystal's structure and ground state.", "The magnetic order is undecided, since the lowest states are too close to rank with confidence.", "The gap depends on the order: in r²SCAN and on the same k-points, another state, with a net moment of 1.0 μB per formula unit, has a gap that is 0.10 eV narrower.", "Without a U, the gap in r²SCAN of a compound with moments on an open d shell can be several times too narrow."]}, "run_times": {"this_property": ["Our DFT code, r²SCAN finite-difference Γ-point phonons with their ground state (38 atoms, 40 k-points, spin-polarised): 5.5 h on 16 vCPUs (Intel Xeon).", "Our DFT code, r²SCAN single point with Berry-phase polarisation, 58 runs (38 atoms, 48 k-points, spin-polarised): 42 s to 3.0 min each on 16 vCPUs, summing to 91 min.", "Our DFT code, HSE06 single point (38 atoms, 12 k-points, spin-polarised): 12 min on 16 vCPUs (Intel Xeon).", "Our DFT code, HSE06 DFPT permittivity and Born charges with their ground state (38 atoms, 12 k-points, spin-polarised): 37 min on 32 vCPUs (Intel Xeon).", "Our DFT code, PBEsol+U single point, 3 runs (38 atoms, spin-polarised): from 26 s (24 k-points) to 89 s (80 k-points) on 16 vCPUs (AMD EPYC), summing to 2.5 min.", "Our DFT code, PBEsol+U search for the lowest filling of the orbitals (38 atoms, 8 k-points, spin-polarised, light settings): 52 s on 4 vCPUs (AMD EPYC).", "Our DFT code, PBEsol+U relaxation (38 atoms, 24 k-points, spin-polarised, 8 steps): 2.3 min on 16 vCPUs (AMD EPYC).", "Our DFT code, PBEsol+U single point with band energies, 3 runs (38 atoms, 80 k-points, spin-polarised): from 84 s (bands at 15 k-points) to 2.1 min (bands at 106 k-points) on 16 vCPUs (AMD EPYC), summing to 5.2 min.", "Our DFT code, PBEsol+U DFPT Γ-point phonons, permittivity and Born charges with their ground state, unfinished (38 atoms, 40 k-points, spin-polarised): 3.5 h on 16 vCPUs (AMD EPYC).", "Together these used 194 vCPU-hours."]}}